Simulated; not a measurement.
{"formula": "Ti2IrPd", "space_group": "P4/mmm", "property": "orbital make-up of the electronic states", "method": {"name": "r²SCAN, with Löwdin's projections of the states", "program": "our DFT code", "known_error": "In our tests on 61 crystals, our DFT code and VASP agreed within 0.05 eV on a centre and 1 point on a share nine times in ten, but another choice of orbitals often changes a share by 10 to 60% of itself, and typically moves a centre by 0.1 eV, or by 0.3 for an early metal's d and 0.7 for a metal's p."}, "notes": ["Our DFT code projects the states on free atoms' orbitals, made orthogonal by Löwdin's method, and our own script averages over energy, so counts and shares are approximate.", "A shell's centre is the mean energy of the middle 80% of its filled states, over all its element's atoms, and its marks are the means around their 10% and 90% points. Its count includes its share of the bonds, so a formally empty shell has one too.", "Energies are from the Fermi level, and states are counted down to −12 eV, or −17 for Ti 3d. A shell may have gaps between its marks, so its centre is a mean and needn't be a level. Weight in a distant band can pull a mark far out, and the centre too.", "Densities of states are of both spins, and are converged to about 5%, except beside narrow peaks and in dips. Those at the Fermi level are averaged over about 0.1 eV, so beside a steep edge they take in its tail.", "The rest of the states lies in shells that aren't named, such as most elements' outer s, or in no orbital, as between the atoms. Most metals' empty p shells aren't projected on, so their neighbours' counts and shares take in part of that weight.", "These states are calculated without spin–orbit coupling, which would split Ir 5d."], "caution": "The crystal's structure or ground state is in some doubt; see the notes after the results.", "structure": {"cell": {"a": 2.874, "c": 7.363}, "sites": [["Ti", "2g", 0, 0, 0.2379], ["Ir", "1c", 0.5, 0.5, 0], ["Pd", "1d", 0.5, 0.5, 0.5]], "relaxed_in": "r²SCAN", "starting_structure": "a calculated one from the Alexandria database"}, "values": {"filled_shells": {"Ti 3d": {"electrons_per_atom": 2.8, "centre_eV": -2.19, "lower_mark_eV": -4.9, "upper_mark_eV": -0.2}, "Ir 5d": {"electrons_per_atom": 7.9, "centre_eV": -3.59, "lower_mark_eV": -5.3, "upper_mark_eV": -1.8}, "Pd 4d": {"electrons_per_atom": 9.3, "centre_eV": -3.74, "lower_mark_eV": -5.0, "upper_mark_eV": -2.2}}, "states_at_the_fermi_level_per_eV_per_atom": 0.7, "mean_states_per_eV_per_atom_in_ranges_from_the_fermi_level": {"−1.5 to 0 eV": 0.71, "−0.3 to 0 eV": 0.92, "0 to 0.3 eV": 0.61, "0 to 1.5 eV": 1.02}, "shares_at_the_fermi_level_percent": {"Ti 3d": 73, "Ir 5d": 7, "Pd 4d": 5, "the rest": 15}, "states_at_the_fermi_level_per_eV_per_atom_of_its_element": {"Ti 3d": 1.02, "Ir 5d": 0.21, "Pd 4d": 0.13}}, "ground_state": {"method": "r²SCAN", "program": "our DFT code", "energy_above_hull_meV_per_atom": 17, "magnetic_order": "antiferromagnetic"}, "notes_on_the_results": {"notes": ["Within 1.5 eV of the Fermi level the density of states, per eV and atom and averaged over about 0.1 eV, is highest (1.40) at the upper end of that range. Within 1.5 eV of the Fermi level it is lowest (0.51) at the lower end of that range.", "The remaining notes are on the crystal's structure and ground state.", "DFT often gives a metal weak moments that the real one lacks, so this one's may not be real."]}, "run_times": {"this_property": ["Our DFT code, r²SCAN single point with density of states (4 atoms, 720 k-points, 4,761-point k-mesh for the density of states, spin-polarised): 87 s on 4 vCPUs (AMD EPYC)."]}}